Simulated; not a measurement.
{"formula": "Zn2GaAl8", "space_group": "C2/m", "property": "relaxed structure and formation energy", "method": {"name": "r²SCAN", "program": "dft", "known_error": "On alloys and other crystals with few anions or none in our tests, it missed measured formation enthalpies by 0.05 eV per atom and volumes by 1.5% on average. Its competing phases and elements may have used any of our builds. Put on one zero, their energies agreed within 0.13 meV per atom in nine of ten, but about one magnetic run in fifty ended in another state."}, "notes": ["A learned potential took the relaxation's first steps, and DFT finished it. No distortion of lower symmetry was looked for, except any that an order of spins or orbitals brings, so the crystal may be unstable against one.", "The hull is built from a list of measured and predicted phases of these elements, in the same method. Most of those were relaxed by a learned potential and then loosely by DFT, which in a few left the potential's cell as it was.", "The states at the Fermi level are averaged over about 0.1 eV.", "A label such as Al1 counts that element's sites, in the structure's order.", "The formation energy is relative to hcp Zn, α-Ga and fcc Al.", "Our list of phases has no other structure of this formula, so none was compared."], "values": {"formation_energy_eV_per_atom": 0.044, "energy_above_hull_meV_per_atom": 44, "cohesive_energy_eV_per_atom": 3.09, "band_gap_eV": 0.0, "states_at_fermi_level_per_eV_per_atom": 0.35, "unenhanced_sommerfeld_coefficient_mJ_per_K2_per_mol_of_atoms": 0.83, "density_g_per_cm3": 3.98, "volume_Å3_per_atom": 15.79, "magnetic_order": "none", "dimensions_of_bonding": 3, "is_polar": false, "nearest_neighbours_Å": {"Zn–Al": 2.77, "Al–Al": 2.79, "Ga–Al": 2.82}, "neighbours": {"Zn": "10 Al at 2.77 to 2.84 Å and 2 Zn at 2.83 Å [cuboctahedron]", "Ga": "12 Al (2 at 2.82, 6 at 2.83 and 4 at 2.85 Å) [cuboctahedron]", "Al1": "3 Zn (1 at 2.78 and 2 at 2.80 Å), 8 Al at 2.79 to 2.85 Å and 1 Ga at 2.83 Å [cuboctahedron]", "Al2": "3 Zn (1 at 2.77 and 2 at 2.84 Å), 8 Al at 2.79 to 2.84 Å and 1 Ga at 2.82 Å [cuboctahedron]", "Al3": "3 Zn (1 at 2.77 and 2 at 2.78 Å), 7 Al at 2.80 to 2.85 Å and 2 Ga at 2.83 Å [cuboctahedron]", "Al4": "9 Al at 2.80 to 2.85 Å, 1 Zn at 2.80 Å and 2 Ga at 2.85 Å [cuboctahedron]"}, "shortest_distances_of_other_pairs_Å": {"Zn–Ga": 3.92}, "lowest_mixture_of_other_formulas": [{"formula": "Al", "share_of_atoms": 0.727}, {"formula": "Zn", "share_of_atoms": 0.182}, {"formula": "Ga", "share_of_atoms": 0.091}], "energy_above_that_mixture_meV_per_atom": 44}, "structure": {"cell": {"a": 14.289, "b": 4.013, "c": 6.307, "beta": 106.15}, "sites": [["Zn", "4i", 0.2717, 0, 0.3627], ["Ga", "2a", 0, 0, 0], ["Al", "4i", 0.0929, 0, 0.4584], ["Al", "4i", 0.1827, 0, 0.912], ["Al", "4i", 0.3616, 0, 0.8122], ["Al", "4i", 0.4528, 0, 0.2738]], "relaxed_in": "r²SCAN", "before_relaxation": {"source": "a calculated one from the Alexandria database", "space_group": "C2/m", "cell": {"a": 14.438, "b": 4.084, "c": 6.34, "beta": 105.07}, "sites": [["Zn", "4i", 0.2715, 0, 0.3632], ["Ga", "2a", 0, 0, 0], ["Al", "4i", 0.0926, 0, 0.4588], ["Al", "4i", 0.183, 0, 0.9108], ["Al", "4i", 0.3617, 0, 0.8129], ["Al", "4i", 0.453, 0, 0.2736]]}}, "notes_on_the_results": {"notes": ["No moments survive from a start with parallel spins."]}, "run_times": {"relaxation_and_ground_state": ["The learned potential PET-MAD, first guess at the structure, which DFT may not use (11 atoms): 12 s on 4 vCPUs (AMD EPYC).", "r²SCAN single point, 2 runs (11 atoms): 9 s (200 k-points, light settings) and 12 s (72 k-points, spin-polarised) on 4 vCPUs (AMD EPYC).", "r²SCAN single point, 2 runs (11 atoms): 6 s (200 k-points, spin-polarised, light settings) and 7 s (540 k-points) on 16 vCPUs (AMD EPYC).", "r²SCAN relaxation, 2 runs (11 atoms): 11 s (225 k-points, 7 steps) and 12 s (540 k-points, 5 steps) on 16 vCPUs (AMD EPYC).", "r²SCAN single point with band energies (11 atoms, 280 k-points, bands at 348 k-points): 10 s on 16 vCPUs (AMD EPYC).", "Together these used 14 vCPU-minutes."]}}